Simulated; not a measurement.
{"formula": "CsEuSiS4", "space_group": "P2_12_12_1", "property": "relaxed structure and formation energy", "method": {"name": "r²SCAN+rVV10", "program": "dft", "known_error": "On compounds with a large volume per atom in our tests, it missed measured formation enthalpies by 0.06 eV per atom and volumes by 1.7% on average. Its competing phases and elements may have used any of our builds. Put on one zero, their energies agreed within 0.13 meV per atom in nine of ten, but about one magnetic run in fifty ended in another state."}, "notes": ["A learned potential took the relaxation's first steps, and DFT finished it. No distortion of lower symmetry was looked for, except any that an order of spins or orbitals brings, so the crystal may be unstable against one.", "The hull is built from a list of measured and predicted phases of these elements, in the same method. Most of those were relaxed by a learned potential and then loosely by DFT, which in a few left the potential's cell as it was.", "A label such as S1 counts that element's sites, in the structure's order.", "r²SCAN puts Eu's filled 4f levels too high, which narrows the gap of a compound of divalent Eu or closes it, and its volume can be 5% too small. It also binds trivalent Eu too weakly, by about 0.6 eV for each Eu atom beyond its usual error, in our test against measurement.", "Beside the open 4f shell of trivalent Ce, Eu or Yb, the gap in r²SCAN+rVV10 usually opens at the 4f levels, and was 4 to 8 times too narrow in our tests on five oxides.", "r²SCAN+rVV10 can choose the wrong magnetic order, or give one to a crystal that really has none."], "caution": "Some of these results are doubtful; see the notes after them.", "values": {"formation_energy_eV_per_atom": -1.532, "energy_above_hull_meV_per_atom": 0, "cohesive_energy_eV_per_atom": 4.43, "band_gap_eV": 0.12, "gap_is_direct": true, "least_direct_gap_eV": 0.12, "density_g_per_cm3": 3.82, "volume_Å3_per_atom": 27.41, "magnetic_order": "ferromagnetic", "kind_of_order_is_decided_in_this_method": false, "net_moment_μB_per_formula_unit": 6.0, "dimensions_of_bonding": 3, "is_polar": false, "nearest_neighbours_Å": {"Si–S": 2.1, "Eu–S": 2.83, "Cs–S": 3.45}, "neighbours": {"Cs": "9 S at 3.45 to 4.19 Å and 1 Si at 3.95 Å [1 more S at 4.56 Å]", "Eu": "7 S at 2.83 to 2.98 Å", "Si": "4 S (1 at 2.10, 1 at 2.12 and 2 at 2.13 Å) [SiS₄ tetrahedron, angles 105 to 115°]", "S1": "1 Si at 2.10 Å, 1 Eu at 2.85 Å and 4 Cs (3 at 3.51 to 3.62 and 1 at 4.19 Å)", "S2 and S3": "1 Si at 2.13 Å, 2 Eu at 2.85 to 2.98 Å and 2 Cs at 3.58 to 3.79 Å", "S4": "1 Si at 2.12 Å, 2 Eu at 2.83 and 2.95 Å and 1 Cs at 3.45 Å"}, "shortest_distances_of_other_pairs_Å": {"Eu–Si": 3.4}, "lowest_mixture_of_other_formulas": [{"formula": "Cs2Si2S5", "space_group": "C2/c", "share_of_atoms": 0.643, "formation_energy_eV_per_atom": -1.208, "structure_is_by_analogy": true}, {"formula": "Eu3S4", "space_group": "I-43d", "share_of_atoms": 0.333, "formation_energy_eV_per_atom": -2.247, "structure_is_from": "the Materials Project"}, {"formula": "S", "share_of_atoms": 0.024}], "energy_above_that_mixture_meV_per_atom": -7}, "measured": ["Measured at an unlisted temperature: a = 6.388 Å, b = 6.710 Å and c = 17.733 Å (Hartenbach and Schleid, Zeitschrift für anorganische und allgemeine Chemie 629, 394, 2003; COD 1535047). The relaxed volume is 1.0% larger. In the measured cell, the relaxed fractional coordinates put every atom within 0.09 Å of its measured place.", "Measured on CsEuSiS4 (orthorhombic): density 3.856 g/cm³ (X-ray density).", "Measured: volume 27.14 Å³/atom (diffraction)."], "structure": {"cell": {"a": 6.466, "b": 6.761, "c": 17.56}, "sites": [["Cs", "4a", -0.0094, 0.0098, 0.0324], ["Eu", "4a", 0.2118, 0.529, 0.7254], ["Si", "4a", 0.2152, 0.0192, 0.3357], ["S", "4a", 0.0432, 0.5169, 0.0915], ["S", "4a", 0.0674, 0.7514, 0.8569], ["S", "4a", 0.1116, 0.2467, 0.8468], ["S", "4a", 0.113, 0.0689, 0.2223]], "relaxed_in": "r²SCAN+rVV10", "before_relaxation": {"source": "a measured one from the Crystallography Open Database", "space_group": "P2_12_12_1", "cell": {"a": 6.388, "b": 6.71, "c": 17.733}, "sites": [["Cs", "4a", 0.0015, 0.0081, 0.0324], ["Eu", "4a", 0.2078, 0.5188, 0.7281], ["Si", "4a", 0.2115, 0.0161, 0.3348], ["S", "4a", 0.0513, 0.5128, 0.0948], ["S", "4a", 0.0706, 0.7505, 0.8554], ["S", "4a", 0.1049, 0.2465, 0.8468], ["S", "4a", 0.1159, 0.0635, 0.221]]}}, "notes_on_the_results": {"notes": ["Through its 7 S, Eu shares edges with 2 Eu and 3 Si, and corners with 2 Eu and 1 Si. Through its 4 S, Si shares edges with 3 Eu, and a corner with 1 Eu. That count leaves out Cs.", "The formation energy is relative to bcc Cs, distorted bcc Eu (antiferromagnetic in r²SCAN+rVV10), diamond Si and orthorhombic S₈.", "Learned potentials relaxed some other structures of this formula and put them higher, and DFT didn't calculate them, so one may still be lower. The nearest is in space group Pnma, and is estimated to lie about 15 meV per atom higher.", "The relaxed crystal is itself among the listed phases, one from the Materials Project, and the Materials Project or the COD lists a sample in its space group.", "Its Eu has a moment of about 6 μB, which marks it as trivalent, or nearly so. The real trivalent ion has no moment in its ground state, since its orbital moment, which is left out here, cancels its spin. r²SCAN+rVV10 also puts its one empty majority-spin 4f level at or just above the Fermi level, which closes any real gap or makes it far too narrow.", "The magnetic order is undecided, since the lowest states are too close to rank with confidence.", "The band gap is direct, at Γ. Both edges of the gap belong to the majority spin. The conduction bands are as low at a point near k = (0.02, 0.29, 0), to within 0.01 eV. Here k is in the reciprocal axes of the conventional cell."]}, "run_times": {"relaxation_and_ground_state": ["The learned potential PET-OMat, first guess at the structure, which DFT may not use (28 atoms): 13 s on 4 vCPUs (Intel Xeon).", "r²SCAN+rVV10 single point, 24 runs (spin-polarised): from 18 s (28 atoms, 12 k-points) to 3.5 min (112 atoms, 16 k-points) on 16 vCPUs (AMD EPYC), summing to 20 min.", "r²SCAN+rVV10 relaxation (28 atoms, 60 k-points, spin-polarised, 6 steps): 2.5 min on 16 vCPUs (AMD EPYC).", "r²SCAN+rVV10 single point with band energies, 2 runs (28 atoms, 64 k-points, spin-polarised): 63 s (bands at 14 k-points) and 2.4 min (bands at 76 k-points) on 16 vCPUs (AMD EPYC).", "Together these used 7.0 vCPU-hours."]}}